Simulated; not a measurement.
{"formula": "C12H13N3O2S", "space_group": "P-1", "property": "spin–orbit splittings at the band edges", "method": {"name": "r²SCAN with spin–orbit coupling", "program": "dft", "known_error": "In our tests on 11 semiconductors with no atom heavier than tellurium, r²SCAN's split-off energies were typically 5% under the measured ones (in Carrier and Wei, arXiv:cond-mat/0403409), while its gaps are usually too narrow, and its spin splittings have had only one test against measurement (Sakano et al., arXiv:1205.3005)."}, "notes": ["The bands, and so the gap, were made self-consistent with spin–orbit coupling, with no atom moved.", "The crystal has an inversion, which with time reversal keeps every level twofold, so no band's spins are split.", "Coordinates of k are in the reciprocal axes of the conventional cell.", "The remaining notes are on the crystal's structure and ground state.", "In a crystal of molecules, the gap in r²SCAN+rVV10 was typically 35 to 45% narrower than by G₀W₀ in our tests."], "values": {"r²SCAN_gap_without_the_coupling_eV": 3.07, "r²SCAN_gap_with_the_coupling_eV": 3.07, "valence_top_at": "zone-boundary point k = (0, 0, 0.5)", "conduction_bottom_at": "zone-boundary point k = (0.5, 0, −0.5)", "valence_spin_splitting_meV": 0, "valence_spin_splitting_coefficient_α_eV_Å": 0, "conduction_spin_splitting_meV": 0, "conduction_spin_splitting_coefficient_α_eV_Å": 0}, "structure": {"cell": {"a": 6.563, "b": 8.307, "c": 11.289, "alpha": 97.73, "beta": 102.58, "gamma": 100.15}, "sites": [["C", "2i", 0.0242, 0.2836, 0.2194], ["C", "2i", 0.0174, 0.7027, 0.9051], ["C", "2i", 0.0706, 0.8597, 0.7453], ["C", "2i", 0.1512, 0.8313, 0.9955], ["C", "2i", 0.2045, 0.9881, 0.835], ["C", "2i", 0.2023, 0.8133, 0.1285], ["C", "2i", 0.2425, 0.975, 0.9588], ["C", "2i", 0.3477, 0.5015, 0.3099], ["C", "2i", 0.3379, 0.2768, 0.6055], ["C", "2i", 0.3408, 0.4639, 0.7727], ["C", "2i", 0.4583, 0.4492, 0.2229], ["C", "2i", 0.4578, 0.647, 0.3975], ["H", "2i", 0.0544, 0.4111, 0.0689], ["H", "2i", 0.0407, 0.8694, 0.6485], ["H", "2i", 0.0434, 0.7818, 0.373], ["H", "2i", 0.0614, 0.7523, 0.1547], ["H", "2i", 0.098, 0.4437, 0.388], ["H", "2i", 0.2769, 0.1, 0.8075], ["H", "2i", 0.2668, 0.9454, 0.3996], ["H", "2i", 0.2536, 0.1667, 0.5378], ["H", "2i", 0.2659, 0.9343, 0.1885], ["H", "2i", 0.2566, 0.5067, 0.8393], ["H", "2i", 0.3232, 0.7381, 0.1465], ["H", "2i", 0.3463, 0.0761, 0.0284], ["H", "2i", 0.3879, 0.3376, 0.1547], ["O", "2i", 0.1996, 0.6181, 0.5417], ["O", "2i", 0.4929, 0.1393, 0.404], ["N", "2i", 0.1512, 0.4179, 0.3108], ["N", "2i", 0.1849, 0.8525, 0.4324], ["N", "2i", 0.2355, 0.3285, 0.6881], ["S", "2i", 0.3379, 0.7457, 0.5039]], "relaxed_in": "r²SCAN+rVV10", "starting_structure": "a measured one from the Crystallography Open Database"}, "ground_state": {"method": "r²SCAN+rVV10", "program": "dft", "energy_above_hull_meV_per_atom": 214, "magnetic_order": "none"}, "notes_on_the_results": {"notes": ["Without the coupling, neither edge is a threefold level that lies clear of the other bands, so no split-off energy is given.", "The remaining notes are on the crystal's structure and ground state.", "Its volume ends 7% smaller than in the measured structure from which it began. The calculation leaves out thermal and zero-point expansion."]}, "run_times": {"this_property": ["r²SCAN single point, 2 runs (62 atoms): 11 s (16 k-points) and 23 s (72 k-points) on 16 vCPUs (Intel Xeon).", "r²SCAN single point with band energies, 3 runs (62 atoms, 16 k-points): from 13 s (bands at 15 k-points) to 34 s (bands at 81 k-points) on 16 vCPUs (Intel Xeon), summing to 74 s.", "r²SCAN+SOC single point with band energies (62 atoms, 16 k-points, with a search for the band edges over many further k-points): 39 s on 16 vCPUs (Intel Xeon).", "Together these used 39 vCPU-minutes."]}}